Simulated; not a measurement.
{"material": "amorphous Hf₆₀Sr₃₅Sc₅ oxide", "nominal_atomic_percent": {"Hf": 22.86, "O": 61.9, "Sc": 1.9, "Sr": 13.33}, "how_its_cells_were_made": "The learned potential PET-MAD-S 1.6 cooled 6 melts of about 101 atoms (starting temperature 4300 to 4500 K) at 94 to 99 K/ps, with its pressure corrected to DFT's, to 45% of their starting temperature, and then to 300 K in a few ps. VASP, in r²SCAN+rVV10 without spin, then relaxed each glass's atoms and volume at 0 K. Springs kept the hot anions from pairing. So fast a quench leaves more disorder than a real glass has, and the composition may really crystallise or unmix.", "cell": "Number 3 of 6. One cell's values scatter about the glass's.", "atoms_in_the_cell": {"Hf": 23, "O": 62, "Sc": 2, "Sr": 13}, "structure": {"method": "A learned potential's quench, last relaxed in r²SCAN+rVV10 by our DFT code.", "cubic_cell_side_angstrom": 11.365, "positions_angstrom": {"Hf": [[9.01, 9.07, 1.73], [5.22, 11.34, 1.87], [8.07, 4.99, 7.36], [2.0, 8.58, 6.5], [3.78, 6.97, 9.53], [6.54, 8.89, 4.01], [3.42, 7.08, 3.79], [9.14, 3.51, 9.94], [10.74, 6.63, 6.39], [5.49, 4.81, 5.65], [0.21, 0.51, 5.82], [8.08, 1.36, 0.95], [4.04, 10.95, 5.5], [1.68, 10.01, 3.45], [2.26, 1.23, 1.02], [10.72, 0.55, 2.61], [7.59, 10.32, 10.03], [9.69, 9.58, 4.85], [10.26, 9.48, 8.62], [8.36, 6.34, 4.08], [0.01, 3.25, 7.35], [11.22, 1.06, 9.77], [3.74, 2.41, 6.82]], "O": [[3.56, 5.44, 4.89], [7.67, 7.57, 2.6], [6.3, 10.89, 8.69], [0.18, 1.23, 7.75], [4.2, 6.25, 2.2], [0.43, 10.48, 9.53], [4.63, 5.56, 10.58], [9.7, 5.46, 3.02], [6.94, 3.5, 6.45], [6.52, 6.14, 6.88], [0.61, 2.05, 1.92], [1.12, 5.2, 2.58], [4.95, 8.44, 9.87], [0.5, 5.27, 7.3], [3.1, 9.05, 4.73], [9.32, 5.26, 5.67], [3.32, 2.82, 1.68], [1.47, 6.9, 5.4], [5.29, 7.41, 4.53], [9.86, 10.4, 6.7], [7.62, 4.8, 9.29], [8.03, 8.18, 5.31], [4.55, 3.13, 4.91], [5.57, 9.46, 2.31], [1.95, 3.41, 6.55], [7.48, 2.84, 11.11], [9.26, 11.26, 9.45], [5.97, 10.15, 5.43], [10.43, 7.74, 1.43], [6.92, 4.92, 4.07], [1.63, 1.36, 10.58], [10.32, 7.56, 4.58], [6.48, 1.5, 2.34], [11.04, 2.53, 5.48], [5.09, 0.96, 6.4], [3.89, 0.09, 0.46], [9.87, 5.02, 10.89], [9.27, 2.06, 2.46], [6.74, 11.33, 0.28], [2.2, 7.04, 10.65], [9.51, 6.43, 7.96], [7.8, 8.83, 0.14], [2.47, 0.85, 6.04], [11.3, 3.25, 9.4], [10.55, 8.14, 10.03], [8.23, 8.88, 8.74], [3.7, 11.26, 3.39], [1.29, 10.87, 1.61], [1.81, 8.09, 2.67], [0.18, 8.23, 7.44], [4.26, 4.48, 7.32], [1.01, 0.59, 3.93], [9.3, 3.29, 7.82], [2.92, 7.07, 7.7], [3.46, 9.81, 7.17], [8.25, 9.98, 3.44], [4.02, 2.03, 8.7], [9.89, 0.36, 4.56], [10.86, 9.79, 3.1], [0.73, 9.86, 5.39], [9.85, 1.93, 11.09], [9.46, 11.03, 1.15]], "Sc": [[2.5, 5.37, 6.59], [0.06, 6.83, 2.94]], "Sr": [[0.22, 6.08, 9.55], [0.87, 8.95, 0.16], [6.22, 8.54, 7.34], [2.73, 5.08, 0.83], [5.53, 3.59, 9.59], [8.52, 6.93, 10.22], [10.61, 3.92, 1.51], [3.92, 11.12, 9.32], [5.72, 7.58, 0.85], [8.8, 3.01, 4.61], [5.38, 3.61, 2.63], [1.95, 3.02, 3.95], [7.34, 0.69, 6.91]]}}, "density": {"method": "The volume that VASP's r²SCAN+rVV10 gave after the learned potential's quench.", "known_error": "It was 4% from the measured density (root mean square) in 45 oxide glasses and dense films.", "g_per_cm3": 7.16}, "thermal_conductivity": {"method": "Calculated by the harmonic theory of Allen and Feldman, in r²SCAN+rVV10 without spin, by our plane-wave PAW DFT code. That relaxed the cell's atoms again at its volume, to 0.003 eV/Å, and found its force constants by perturbation theory, at 500 eV and Γ. They were interpolated to 4×4×4 wavevectors, with the long-ranged forces of the Born charges. A mode's diffusivity sums its couplings to the others by the heat flux, and we gave that sum's delta function a Gaussian's standard deviation of 1 meV, which is four spacings of the lower half of the modes. The modes have Bose–Einstein statistics, and the structure is frozen at every temperature. Anharmonicity, the long free paths of sound waves, any electrons' heat and a film's interfaces are left out.", "known_error": "It usually reads low, and it failed its check on films. For about 55 bulk oxide glasses at room temperature, it gave a median 0.8 of the measured value, and 0.65 to 1.1 for eight in ten. About a quarter of those were measured as diffusivities, which we multiplied by our own heat capacities. For 19 oxide and nitride films the median was 0.8 too, but that range was 0.5 to 1.6, and it predicted the changes between one laboratory's films no better than assuming none. In–Zn and In–Ga–Zn oxides read 0.45 to 0.75, and no oxide of Hf or Zr could be checked. Other temperatures are nearly unchecked, and the cold values can be much lower still, as Si₃N₄'s was at 100 K.", "at_300_k_w_per_m_k": 0.673, "along_x_y_and_z_at_300_k_w_per_m_k": [0.677, 0.698, 0.646], "by_temperature_w_per_m_k": {"100 K": 0.37, "150 K": 0.485, "200 K": 0.57, "250 K": 0.631, "300 K": 0.673, "400 K": 0.726, "500 K": 0.755, "600 K": 0.772}}, "dielectric_response": {"method": "Perturbation theory in r²SCAN+rVV10 by our DFT code, on a shifted 2×2×2 mesh, with the ions' part from the harmonic modes at Γ. One soft mode can dominate that part in a cell.", "known_error": "These weren't themselves checked against measurements. In 356 oxide cells both constants were a median 2% above those of a method in VASP, whose static constant erred by about 25% against measured oxides. That one was 1.6 to 1.8 times too high for five of nine films with much La or Zr, and only 0.4 to 0.6 of the four highest measured constants, those of Nb₂O₅, SrTa₂O₆, LaLuO₃ and a bismuth borate.", "electronic_dielectric_constant": 3.73, "static_dielectric_constant": 15.8, "mean_born_charges_e": {"Hf": 4.52, "O": -2.33, "Sc": 3.46, "Sr": 2.57}}, "run_times": ["r²SCAN+rVV10 relaxation, perturbation theory with a field and Allen–Feldman sums in our DFT code (100 atoms): 839 s on 16 vCPUs (AMD EPYC)."]}